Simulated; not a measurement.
{"formula": "SrY2Te4", "space_group": "Cmcm", "property": "band gap under pressure", "method": {"name": "r²SCAN+rVV10, from cells of slightly less and more volume with the shape and atoms relaxed, at 0 K", "program": "dft", "known_error": "In our tests of r²SCAN on nine mostly stiff crystals without moments, the gap's dE/d ln V was on average 1.0 eV from the measured one and its dE/dP 7 meV per GPa, though a soft crystal's error per GPa can be many times that."}, "notes": ["The slopes leave out spin–orbit coupling, which can change them.", "The remaining notes are on the crystal's structure and ground state.", "Without spin–orbit coupling, a narrow gap in r²SCAN+rVV10 of a compound of Sb, Te, Hg or Tl can be too wide as well as too narrow.", "With spin–orbit coupling a gap in r²SCAN+rVV10 is usually too narrow, so it needn't be nearer the real one than the gap without."], "caution": "The crystal's structure or ground state is in some doubt; see the notes after the results.", "values": {"gap_slope_with_pressure_meV_per_GPa": -78.2, "gap_slope_with_log_volume_eV": 3.53, "least_direct_gap_slope_with_log_volume_eV": 1.57, "hydrostatic_bulk_modulus_GPa": 45.1}, "structure": {"cell": {"a": 4.398, "b": 14.395, "c": 15.114}, "sites": [["Sr", "4c", 0, 0.1129, 0.25], ["Y", "8f", 0, 0.3653, 0.0678], ["Te", "4a", 0, 0, 0], ["Te", "4c", 0, 0.4463, 0.25], ["Te", "8f", 0, 0.2728, 0.6168]], "relaxed_in": "r²SCAN+rVV10", "starting_structure": "a calculated one from the Alexandria database"}, "ground_state": {"method": "r²SCAN+rVV10", "program": "dft", "energy_above_hull_meV_per_atom": 13, "band_gap_eV": 0.75, "band_gap_with_spin_orbit_eV": 0.54, "magnetic_order": "none"}, "notes_on_the_results": {"notes": ["With 2% less and more volume (steps of 0.02 in ln V), and the shape and atoms relaxed, the pressure changes by +0.94 and −0.87 GPa, which is a bulk modulus of 45.1 GPa. Each 1% of volume changes a by 0.29%, b by 0.36% and c by 0.35%.", "The r²SCAN+rVV10 gap changes by −73 meV when squeezed and by +69 meV when stretched, so dE/d ln V is 3.53 eV and dE/dP is −78.2 meV per GPa.", "The least direct gap changes by −32 meV when squeezed and by +31 meV when stretched, so its dE/d ln V is 1.57 eV and its dE/dP is −34.7 meV per GPa.", "The remaining notes are on the crystal's structure and ground state.", "The crystal lies 13 meV per atom above another structure of this formula, one built by analogy with a form of BaY₂Te₄, in space group Pnma."]}, "run_times": {"this_property": ["r²SCAN+rVV10 relaxation in a fixed cell, 8 runs (14 atoms, 80 k-points): from 11 s to 40 s (both of those: 4 steps) on 16 vCPUs, summing to 3.5 min.", "r²SCAN+rVV10 single point with band energies, 3 runs (14 atoms, 48 k-points, bands at 33 k-points): 14 to 29 s each on 16 vCPUs (Intel Xeon), summing to 59 s.", "Together these used 72 vCPU-minutes."]}}